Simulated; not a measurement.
{"film": "amorphous InGaZnO₄ of low density (5.24 g/cm³)", "defect": "one H in an oxygen vacancy", "method": "Plane-wave PAW DFT in VASP 6.6.1, with the potentials In_d, Ga_d_GW, Zn, O and H, at 450 eV, in a periodic amorphous cell of about 72 metal atoms, made self-consistent at the one k-point (¼, ¼, ¼). Each run begins with a rough one in PBEsol, which in a charged cell gives a BRMIX warning, as it starts from neutral atoms. Every run is a single point at a structure that r²SCAN relaxed in our DFT code, in a cell that a learned potential had quenched. A defect's structure is a minimum from a search about one site. It needn't be the lowest there, nor its charge the stable one. The cell has one defect for about 100 O, and a uniform background cancels any charge. Its O are matched to the perfect film's by the least movement, which also names any vacant site, and a distance from the defect is from the nearest of that site and its H. r²SCAN and LAK are meta-GGAs, and HSE06 is a screened hybrid. A shift is a core electron's binding energy, as XPS sees it, less its element's mean in the perfect cell. An initial-state shift has no hole, and is that of the depth of r²SCAN's 1s level, for the metals too. A shift with the hole comes from the cost in total energy of taking an electron from one atom's O 1s, In 3d, Ga 2p or Zn 2p shell and out of the cell, while the valence electrons relax, without spin, and the atoms and the other core electrons are held. That cost less the 1s level's depth is set against its mean over eight O, or two atoms of that metal, drawn at random from the perfect cell, and the difference is added to the initial-state shift. A defect's cell is aligned with the perfect one on the levels of the half of the atoms that lie furthest from the defect. The atoms described are any hydroxyl's O, the nearest metal to any H on metal and, where electrons are trapped, the nearby metal or pair of metals whose spheres gain most s electrons in r²SCAN. Beside an H, those must also match the metals that hold the electrons in our DFT code. If that leaves no O or no metal, the most changed one is added, which is that within 4 Å whose 1s level the defect moves most, up or down. In, Ga and Zn count as bonded to O within 2.65, 2.35 and 2.5 Å, and to H within 2.45, 2.2 and 2.25, and H to O within 1.3.", "film's_making": "The film is modelled by 8 cubic, periodic and stoichiometric cells of 168 atoms, with no surface and no hydrogen of their own. A learned potential cooled each from a melt, at 10 K/ps from 1,900 to 700 K, in a swollen box that it then released, which left it less dense, with wider voids. r²SCAN relaxed the cells to zero pressure, though a cube keeps a shear stress of about 1 GPa, and aged them: it put a vacancy (neutral, and +2) or a proton at each O, or a hydride beside each metal atom, relaxed, undid that and relaxed again, and kept any form that was over 0.04 eV lower with no O–O or metal–metal bond. A wider search can still find lower ones. A sputtered or ALD film isn't made so, and its structure may differ.", "known_errors": "An initial-state shift can have the wrong sign beside a defect: in our first 450 or so defects, r²SCAN's hole added 0.4 to 1.0 eV at a hydroxyl, and took 0.3 to 1.0 eV from a metal with trapped electrons, 0.2 ± 0.1 from a hydride's metal and 0.1 ± 0.2 from an O beside a vacancy. Beside a charged defect that was alone, with no free carriers, the shifts would be roughly 0.2 eV higher for each positive charge and lower for each negative one, which can be 100% of them, and that isn't added. The few drawn atoms leave the zero of the shifts with a hole unsure by about 0.04 eV, or 8% of a shift of 0.5 eV. In five defects' cells, a cutoff of 600 eV or four k-points moved r²SCAN's shifts by at most 0.01 eV, or 2% of their mean size. Between gases, such shifts were within about 5% of those of PySCF with all electrons, though each metal had only two or three gases. No larger cell was tried, and no second code has repeated a film.", "lab_check": "Against hydroxyls' measured O 1s shifts in eight crystalline hydroxides and oxyhydroxides, r²SCAN's were 14% (0.16 eV) off on average, mostly too small, which passes our bar of 25%. LAK's and HSE06's were 12% off. In amorphous InGaZnO₄, ZnGa₂O₄ and ZnAl₂O₄, seven separations of O 1s from a metal's line, less the same in that metal's own oxide, were 92% (0.23 eV) off in r²SCAN, which misses that bar, though the sources themselves scatter by 0.1 to 0.3 eV. The shifts of metal–metal bonds in GaSe and InSe had the right sign and were 33% too small, but are too few for a test. No shift at a vacancy or a hydride was checked.", "series": "XPS shifts: single H atoms in oxygen vacancies in amorphous InGaZnO₄ of low density (5.24 g/cm³)", "cell": {"name": "cell 7, site 77", "atoms_with_no_defect": "In24 Ga24 Zn24 O96", "side_Å": 13.43, "film's_density_g/cm³": 5.24}, "charge": "+1", "hydrogen_is": "H on metal", "metals_about_the_vacant_site_in_the_perfect_film": "InGaZn", "atoms_within_4_Å_of_the_defect_or_described_below,_by_their_numbers_in_this_cell,_xyz_in_Å": "the vacant site: 0.02 -0.01 0.12; H 167: 0.00 0.00 0.00; Ga 36: 1.17 -1.04 0.15; Zn 57: -1.14 -1.74 -1.07; O 119: 0.59 -2.58 -0.83; O 103: 1.18 -2.11 1.64; O 97: 2.78 -0.30 -0.46; O 83: -1.42 -0.65 -2.55; O 118: -0.74 2.73 1.35; O 146: 0.81 2.29 -1.98; Zn 63: -0.98 1.22 -2.84; In 6: -0.62 3.15 -0.65; Zn 55: 2.66 1.65 -1.18; O 94: -0.68 -0.04 3.54; O 126: -2.18 2.21 -1.62; O 157: -2.57 -2.39 -0.03; O 132: 1.98 0.66 2.96; Zn 60: -0.51 1.83 3.15; Zn 50: 3.26 0.77 1.56; O 72: 2.73 2.42 0.66; In 18: 1.21 -1.17 3.48; O 147: -3.59 0.60 1.18; Zn 71: 0.53 -3.79 0.87", "atoms": [{"line": "O 1s of atom 97", "is": "the most changed O within 4 Å", "neighbours_(and_how_many_O_each_metal_has)": "Ga at 1.88 Å (3 O), Ga at 1.88 Å (4 O), Zn at 2.08 Å (4 O), Zn at 2.34 Å (4 O)", "from_the_defect_Å": 2.84, "in_the_perfect_film": "Ga at 1.84 Å (4 O), Ga at 1.84 Å (4 O), Zn at 2.02 Å (4 O)", "moved_from_there_Å": 0.19, "initial-state_shift_in_r²SCAN_eV": 0.81, "of_which_the_change_from_the_perfect_film_eV": 0.4, "shift_with_the_hole_eV": {"r²SCAN": 0.69, "LAK": 0.69, "HSE06": 0.7}}, {"line": "Ga 2p of atom 36", "is": "the nearest metal to an H on metal", "neighbours": "O at 1.83, 1.88 and 1.91 Å; H at 1.58 Å; nearest metal Zn at 2.70 Å", "from_the_defect_Å": 1.55, "in_the_perfect_film": "O at 1.83, 1.83, 1.84 and 1.92 Å; nearest metal Zn at 2.71 Å", "moved_from_there_Å": 0.28, "initial-state_shift_in_r²SCAN_eV": 0.27, "of_which_the_change_from_the_perfect_film_eV": 0.44, "shift_with_the_hole_eV": {"r²SCAN": 0.18, "LAK": 0.18, "HSE06": 0.16}}], "other_atoms_within_4_Å": {"columns": "the atom (and its neighbours), its distance from the defect in Å, its initial-state shift in r²SCAN, and the change in that from the perfect film, in eV", "rows": ["Zn 57 (3 O, was 4 O) 2.34 0.65 0.94", "O 119 (GaZn3) 2.77 0.45 0.34", "O 103 (InGaZn) 2.84 -0.20 0.08", "O 83 (GaZn2) 2.99 -0.13 0.25", "O 118 (In3Zn) 3.10 0.09 -0.14", "O 146 (In2Zn2) 3.13 0.45 0.11", "Zn 63 (4 O) 3.24 0.05 -0.12", "In 6 (5 O, was 4 O) 3.27 0.01 0.05", "Zn 55 (4 O) 3.35 0.34 0.28", "O 94 (InGaZn) 3.49 -0.23 -0.15", "O 126 (In2Zn) 3.50 -0.28 -0.08", "O 157 (In2Zn2, was In2Zn) 3.51 -0.01 0.25", "O 132 (In2Zn) 3.51 -0.83 0.02", "Zn 60 (4 O) 3.58 0.14 -0.10", "Zn 50 (4 O) 3.63 0.17 0.29", "O 72 (In2Zn2) 3.68 -0.05 0.15", "In 18 (5 O) 3.74 -0.33 -0.10", "O 147 (In2Ga) 3.81 -0.25 -0.20", "Zn 71 (4 O) 3.89 0.31 0.10"]}, "initial-state_shifts_in_r²SCAN_of_the_cell's_95_O": {"mean_change_from_the_perfect_film_of_the_12_within_4_Å_eV": 0.08, "greatest_eV": {"here": 0.92, "at_the_same_sites_in_the_perfect_film": 0.86}, "number_over_+0.8_eV": {"here": 2, "at_the_same_sites_in_the_perfect_film": 1}}, "rough_addition_to_the_shifts_beside_the_defect_if_it_were_alone,_with_no_background_or_free_carriers,_as_a_point_charge_in_the_film's_calculated_static_permittivity_eV": 0.25, "mean_seconds_for_one_hole_on_16_vCPUs,_with_the_last_two_starting_from_r²SCAN's_orbitals": {"the start in PBEsol": 279, "r²SCAN": 459, "LAK": 482, "HSE06": 2164}, "run_times": ["r²SCAN ground state, with core levels and field gradients, in VASP, 2 runs (168 atoms): 525 to 895 s each on 16 vCPUs (AMD EPYC).", "single points with a core hole in r²SCAN, then LAK, then HSE06, in VASP, 2 runs (168 atoms): 2,819 to 3,953 s each on 16 vCPUs (AMD EPYC, Intel Xeon).", "LAK ground state, with core levels and field gradients, in VASP (168 atoms): 844 s on 16 vCPUs (Intel Xeon).", "HSE06 ground state, with core levels and field gradients, in VASP (168 atoms): 4,449 s on 16 vCPUs (AMD EPYC)."]}